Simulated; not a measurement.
{"formula": "Li4Tb3TmSe8", "space_group": "R-3m", "property": "relaxed structure and formation energy", "method": {"name": "r²SCAN", "program": "our DFT code", "known_error": "On compounds of trivalent lanthanides with 4f in the core in our tests, it missed measured volumes by 1.5% and five formation enthalpies by 0.1 eV per atom on average. Its competing phases and elements may have used any of our builds. Put on one zero, their energies agreed within 0.13 meV per atom in nine of ten, but about one magnetic run in fifty ended in another state."}, "notes": ["A learned potential took the relaxation's first steps, and DFT finished it. No distortion of lower symmetry was looked for, except any that an order of spins or orbitals brings, so the crystal may be unstable against one.", "The hull is built from a list of measured and predicted phases of these elements, in the same method. Most of those were relaxed by a learned potential and then loosely by DFT, which in a few left the potential's cell as it was.", "A label such as Li1 counts that element's sites, in the structure's order.", "The formation energy is relative to bcc Li, hcp Tb (taken without spin, though weak 5d moments would lower that metal by about 20 meV per atom in r²SCAN with 4f frozen), hcp Tm (taken without spin, though weak 5d moments would lower that metal by about 25 meV per atom in r²SCAN with 4f frozen) and trigonal Se.", "Our list of phases has no other structure of this formula, so none was compared.", "Tb and Tm are calculated as trivalent, with their 4f electrons held in the core, so those moments and levels are left out. Their PAW files are pslibrary's, regenerated with an added f projector that was set by agreement with VASP.", "Holding 4f in the core leaves false steps in formation energy from one lanthanide to the next. The energy above the hull mostly cancels these steps. A frozen 4f shell overstates the lanthanides' contraction. In our r²SCAN tests against measured cells, insulators' volumes were typically 2% too large with Pr or Nd and 1 to 2% too small with Dy to Tm, against 0.5% too large with Y, La or Lu. Tm's empty 4f level may really lie below the conduction band, and narrow the gap.", "The gap in r²SCAN is typically 20 to 30% too narrow, by our tests."], "caution": "Some of these results are doubtful; see the notes after them.", "structure": {"cell": {"a": 8.113, "c": 19.462}, "sites": [["Li", "3a", 0, 0, 0], ["Li", "9e", 0.5, 0, 0], ["Tb", "9d", 0.5, 0, 0.5], ["Tm", "3b", 0, 0, 0.5], ["Se", "6c", 0, 0, 0.251], ["Se", "18h", 0.1646, 0.8354, 0.5836]], "relaxed_in": "r²SCAN", "before_relaxation": {"source": "a calculated one from the Alexandria database", "space_group": "R-3m", "cell": {"a": 8.142, "c": 19.496}, "sites": [["Li", "3a", 0, 0, 0], ["Li", "9e", 0.5, 0, 0], ["Tb", "9d", 0.5, 0, 0.5], ["Tm", "3b", 0, 0, 0.5], ["Se", "6c", 0, 0, 0.2515], ["Se", "18h", 0.1648, 0.8352, 0.5842]]}}, "values": {"formation_energy_eV_per_atom": -1.96, "energy_above_hull_meV_per_atom": 1, "band_gap_eV": 1.93, "density_g_per_cm3": 5.86, "volume_Å3_per_atom": 23.11, "magnetic_order_without_4f_moments": "none", "dimensions_of_bonding": 3, "is_polar": false, "nearest_neighbours_Å": {"Li–Se": 2.83, "Tm–Se": 2.83, "Tb–Se": 2.86}, "neighbours": {"Li1": "6 Se at 2.87 Å [LiSe₆ octahedron]", "Li2": "6 Se (4 at 2.83 and 2 at 2.84 Å) [LiSe₆ octahedron]", "Tb": "6 Se at 2.86 Å [TbSe₆ octahedron]", "Tm": "6 Se at 2.83 Å [TmSe₆ octahedron]", "Se1": "3 Li at 2.84 Å and 3 Tb at 2.86 Å", "Se2": "1 Tm at 2.83 Å, 3 Li (2 at 2.83 and 1 at 2.87 Å) and 2 Tb at 2.86 Å"}, "lowest_mixture_of_other_formulas": [{"formula": "LiTbSe2", "space_group": "R-3m", "share_of_atoms": 0.75, "formation_energy_eV_per_atom": -1.961, "structure_is_from": "the Materials Project"}, {"formula": "LiTmSe2", "space_group": "R-3m", "share_of_atoms": 0.25, "formation_energy_eV_per_atom": -1.961, "structure_is_by_analogy": true}], "energy_above_that_mixture_meV_per_atom": 1}, "notes_on_the_results": {"notes": ["Through its 6 Se, Li1 shares edges with 6 Li and 6 Tb, and corners with 6 Tm. Through its 6 Se, Li2 shares edges with 6 Li, 4 Tb and 2 Tm, and corners with 6 Tb. Through its 6 Se, Tb shares edges with 6 Li, 4 Tb and 2 Tm, and corners with 6 Li. Through its 6 Se, Tm shares edges with 6 Li and 6 Tb, and corners with 6 Li.", "No moments survive from a start with parallel spins.", "Whether the band gap is direct is left open, since the calculated cell is nearly 4 copies of a smaller one, whose bands it folds together."]}, "run_times": {"relaxation_and_ground_state": ["The learned potential PET-OMat, first guess at the structure, which DFT may not use (16 atoms): 12 s on 4 vCPUs (AMD EPYC).", "Our DFT code, r²SCAN single point, 2 runs (16 atoms): 23 s (3×3×3 k-mesh, spin-polarised) and 25 s (5×5×5 k-mesh) on 4 vCPUs (Intel Xeon).", "Our DFT code, r²SCAN relaxation (16 atoms, 3×3×3 k-mesh, 6 steps): 26 s on 4 vCPUs (Intel Xeon).", "Our DFT code, r²SCAN single point with band energies, 4 runs (16 atoms, 3×3×3 k-mesh): from 11 s (bands at 3 k-points) to 31 s (bands at 35 k-points) on 4 vCPUs (Intel Xeon), summing to 78 s.", "Together these used 11 vCPU-minutes."]}}